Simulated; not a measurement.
{"formula": "NiSc2TiO6", "space_group": "R3", "property": "band gap and magnetic moments under pressure", "method": {"name": "r²SCAN+U (U = 2.4 eV on Ni and 1.4 eV on Ti), from cells of slightly less and more volume with the shape and atoms relaxed, at 0 K", "program": "dft", "known_error": "In our tests of r²SCAN on nine mostly stiff crystals without moments, the gap's dE/d ln V was on average 1.0 eV from the measured one and its dE/dP 7 meV per GPa, though a soft crystal's error per GPa can be many times that, and those tests say nothing of a magnet's slopes."}, "notes": ["The remaining notes are on the crystal's structure and ground state.", "In our tests on oxides of divalent Mn or Ni, the gap in r²SCAN with a U was mostly too narrow, by up to 1.8 eV.", "r²SCAN+U can choose the wrong magnetic order, or give one to a crystal that really has none."], "caution": "Some of these results are doubtful; see the notes after them.", "values": {"gap_slope_with_pressure_meV_per_GPa": -2.5, "gap_slope_with_log_volume_eV": 0.47, "least_direct_gap_slope_with_log_volume_eV": 0.68, "log_moment_slope_with_log_volume": 0.04, "hydrostatic_bulk_modulus_GPa": 186}, "structure": {"cell": {"a": 5.196, "c": 13.939}, "sites": [["Ni", "3a", 0, 0, 0], ["Sc", "3a", 0, 0, 0.2104], ["Sc", "3a", 0, 0, 0.7069], ["Ti", "3a", 0, 0, 0.4992], ["O", "9b", 0.0084, 0.371, 0.7697], ["O", "9b", 0.0099, 0.7124, 0.599]], "relaxed_in": "r²SCAN+U (U = 2.4 eV on Ni and 1.4 eV on Ti)", "starting_structure": "a calculated one from the Alexandria database"}, "ground_state": {"method": "r²SCAN+U", "program": "dft", "energy_above_hull_meV_per_atom": 24, "band_gap_eV": 3.55, "magnetic_order": "antiferromagnetic"}, "notes_on_the_results": {"notes": ["With 2% less and more volume (steps of 0.02 in ln V), and the shape and atoms relaxed, in the same magnetic order, the pressure changes by +3.87 and −3.57 GPa, which is a bulk modulus of 186 GPa. Each 1% of volume changes a by 0.27% and c by 0.46%.", "The r²SCAN+U gap changes by −12 meV when squeezed and by +7 meV when stretched, so dE/d ln V is 0.47 eV and dE/dP is −2.5 meV per GPa. The two sides differ, so that slope is rough.", "The least direct gap changes by −16 meV when squeezed and by +11 meV when stretched, so its dE/d ln V is 0.68 eV and its dE/dP is −3.6 meV per GPa.", "The integral of the spin density's size, which is 0.20 μB per atom, changes by −0.08% when squeezed and by +0.07% when stretched, so d ln m/d ln V is 0.04.", "A slope of under 1 eV in the volume is within the method's error, so even its sign is unsure."]}, "run_times": {"this_property": ["r²SCAN+U relaxation in a fixed cell, 5 runs (20 atoms, 196 k-points, spin-polarised): from 22 s (2 steps) to 46 s (5 steps) on 16 vCPUs (AMD EPYC), summing to 2.9 min.", "r²SCAN+U single point with band energies, 3 runs (20 atoms, 196 k-points, spin-polarised): from 19 s (bands at 37 k-points) to 24 s (bands at 31 k-points) on 16 vCPUs (AMD EPYC), summing to 64 s.", "Together these used 63 vCPU-minutes."]}}